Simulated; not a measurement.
{"fragment": "AlBrCl3", "formula": "AlBrCl3", "face": "Al₃Ta(110)", "about": "Part of a network of reactions for the thermal atomic layer deposition of Al3Ta on itself. The slab was cut from the crystal at rev-vdW-DF2's lattice (a = 3.846, c = 8.550 Å), and is 8.1 Å thick, with its lowest 57% of atoms held and Al outermost. In rev-vdW-DF2 it had the lowest surface energy of 23 endings of 9 low-index faces that aren't polar, each in its smallest cell, at chemical potentials midway between those of the film's equilibria with its two neighbouring solids. In rev-vdW-DF2's tests of this slab with Cl, CO and an adatom, a finer k-mesh than the energies' moved an energy of adsorption by up to 0.01 eV (0.7%), a wider cell (where the site was the same) by 0.01 eV (0.6%), and more held layers by 0.04 eV (2.3%), where the percentages are of those energies' mean size.", "method": "Plane-wave PAW DFT. rev-vdW-DF2 made the structures and vibrations, from starts that learned potentials proposed, and r²SCAN+rVV10, optB88-vdW and RPBE are single points on those structures. optB88-vdW is close kin to rev-vdW-DF2, so their agreement shows little, and RPBE has no dispersion, so it binds large fragments too weakly. A star marks what is adsorbed. Each fragment is alone in its cell on a clean face, where a film that grows is crowded and rough. Energies are electronic, with no zero-point energy unless they say so. The slab is Al66Ta18, with its lowest 48 atoms held, in a cell of 1.40 nm² by 25 Å, with a dipole correction. Its k-mesh is 2×2 shifted for structures and 3×3 for energies, which are extrapolated from a Gaussian smearing of 0.2 eV. Each energy had a search for lower electronic states. rev-vdW-DF2's also tested for a magnet, and the other methods have spin only where it found one. Free molecules and solids were relaxed in rev-vdW-DF2 too, in cells and meshes of their own, and each method has one cutoff for them and the slab. Atoms count as bonded within 1.22 times the sum of their covalent radii plus 0.1 Å, and hollows of different stacking aren't told apart. Wavenumbers are with the slab held still, so by the reduced mass the stretch of a bond to one of its atoms is too low, by up to about half where that atom is much the lighter.", "search": "The learned potential PET-MAD relaxed 112 starts, which were made by docking it at random sites. It then tried 96 changes to the lowest. Another learned potential relaxed 144 more starts. DFT relaxed 4 of the proposed structures.", "known_errors": ["Against 9 binding energies of H, O and small molecules on Ru, Rh and Ir, derived from measurements, the mean absolute error was 0.33 eV (29% of the mean size) in rev-vdW-DF2, 0.49 (43%) in r²SCAN+rVV10, 0.33 (29%) in optB88-vdW and 0.29 (25%) in RPBE. In rev-vdW-DF2, all of them were too strong. RPBE's error is mostly that of NH₃ and two alkanes, which it binds too weakly or not at all. In rev-vdW-DF2, 7 differences between them of over 0.2 eV (0.61 on average) were 25% off, and 100% had the right sign. So rev-vdW-DF2 missed our pass mark (0.2 eV and 25%, with differences under 50% off and 85% right in sign). Trends between faces are barely tested. No measured case had a halogen, a precursor or a large ligand, or was on Mo or a compound.", "In all 26 whole reactions that were checked against tabulated enthalpies (of metal halides, carbonyls and RuO₄), all four methods put the way from the gaseous precursor to the film too far uphill, by a mean 1.6 to 1.9 eV a molecule (47% to 57% of the mean size). Their spread doesn't show this error, and how it's shared among the steps is unknown.", "A random 75 early fragments were searched again, about three times as hard and from another seed. In rev-vdW-DF2 that found a state over 0.1 eV lower (3% of a mean formation energy) in 6 of them, by at most 0.8 eV. The larger ones among them had had about 50 to 65 starts on PET-MAD, where later ones have 112."], "first_starts_that_became_something_else_on_PET-MAD": {"AlBrCl2* + Cl*": 31, "AlCl3* + Br*": 29, "AlCl2* + Br* + Cl*": 1, "AlBrCl* + 2 Cl*": 1}, "formation_energy_eV": {"reaction": "Al(solid) + HBr(g) + 3 HCl(g) → AlBrCl3* + 2 H2(g)", "rev-vdW-DF2": -6.8, "r²SCAN+rVV10": -7.06, "optB88-vdW": -7.11, "RPBE": -5.36, "range": "1.75 eV, 27% of their mean size (0.31 eV without RPBE)", "signs": "agree"}, "in_rev-vdW-DF2": {"bonded": "Al to 4 Al and 1 Ta; Br to 1 Al; Cl to 1 Al (×3)", "bonds_to_the_slab_Å": {"Al1–Ta(s)": [2.76], "Al1–Al(s)": [2.94, 2.96, 2.97, 2.98], "Br2–Al(s)": [2.52], "Cl3–Al(s)": [2.35], "Cl4–Al(s)": [2.36], "Cl5–Al(s)": [2.35]}, "own_bonds_Å": {"Al1–Br2": 2.62, "Al1–Cl3": 2.44, "Al1–Cl4": 2.42, "Al1–Cl5": 2.43}, "bader_charge_e": -1.86, "bader_charges_e": {"Al1": 1.49, "Br2": -0.78, "Cl3": -0.86, "Cl4": -0.85, "Cl5": -0.86}, "work_function_eV": {"clean": 4.01, "with_it": 4.58}, "d_band_centre_of_the_bonded_atoms_when_clean_eV": 0.47, "largest_move_of_a_slab_atom_Å": 0.1, "poses_and_their_eV_above_it_on_the_structures_mesh": [["Al to 4 Al and 1 Ta; Br to 1 Al; Cl to 1 Al (×3)", 0.0], ["Al to 4 Al and 1 Ta; Cl to 2 Al (×2)", 0.39]], "structure_Å": "Al1 0.00 0.00 1.55; Br2 1.70 -1.74 2.55; Cl3 1.59 1.66 2.38; Cl4 -1.57 1.63 2.39; Cl5 -1.58 -1.65 2.38; Ta(s) 0.01 -0.02 -1.20; Al(s) 1.42 -2.17 0.08; Al(s) -1.40 2.13 0.09; Al(s) -1.40 -2.17 0.09; Al(s) 1.43 2.14 0.09"}, "run_times": ["a search for a fragment's poses with the learned potential PET-MAD (89 atoms): 777 s on 16 vCPUs (Intel Xeon).", "relaxations with a learned potential, and not DFT (89 atoms): 20 s on one shared H100.", "rev-vdW-DF2 relaxation of a slab, 5 runs (84 to 89 atoms): 35 to 294 s each on 16 vCPUs (AMD EPYC, Intel Xeon).", "rev-vdW-DF2 single point on a slab, with a search for lower electronic states, 3 runs (84 to 89 atoms): 18 to 240 s each on 16 vCPUs (AMD EPYC).", "r²SCAN+rVV10 single point on a slab, with a search for lower electronic states, 2 runs (84 to 89 atoms): 117 to 126 s each on 16 vCPUs (AMD EPYC).", "optB88-vdW single point on a slab, with a search for lower electronic states, 2 runs (84 to 89 atoms): 29 to 188 s each on 16 vCPUs (AMD EPYC, Intel Xeon).", "RPBE single point on a slab, with a search for lower electronic states, 2 runs (84 to 89 atoms): 28 to 37 s each on 16 vCPUs (AMD EPYC).", "rev-vdW-DF2 force constants of an adsorbate by finite differences in the DFT code (89 atoms): 1,054 s on 16 vCPUs (Intel Xeon)."]}